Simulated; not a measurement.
{"formula": "VWO4", "space_group": "Cmmm", "property": "a calculation that gave no result", "of": {"calculation": "the electrons' response", "settings": {"functional": "hse06"}}, "method": {"name": "the electrons' response in HSE06, for the crystal as relaxed in r²SCAN+U (U = 1 eV on V and 3 eV on W)", "program": "dft"}, "notes": ["The remaining notes are on the crystal's structure and ground state.", "The gap in r²SCAN+U may be too narrow, but a U on Mo or W can also open a gap in a crystal that is really a metal.", "The magnetic orders were compared without spin–orbit coupling, which is strong on W, and can change which is lowest.", "r²SCAN+U can choose the wrong magnetic order, or give one to a crystal that really has none."], "caution": "The crystal's structure or ground state is in some doubt; see the notes after the results.", "structure": {"cell": {"a": 6.41, "b": 6.487, "c": 3.152}, "sites": [["V", "2a", 0, 0, 0], ["W", "2c", 0.5, 0, 0.5], ["O", "4h", 0.2034, 0, 0.5], ["O", "4i", 0, 0.305, 0]], "relaxed_in": "r²SCAN+U (U = 1 eV on V and 3 eV on W)", "starting_structure": "a guess, made by putting other elements into another crystal's structure, and relaxing or resizing it with learned potentials"}, "ground_state": {"method": "r²SCAN+U", "program": "dft", "energy_above_hull_meV_per_atom": 0, "magnetic_order": "ferromagnetic"}, "notes_on_the_results": {"notes": ["The electrons did not reach self-consistency.", "The remaining notes are on the crystal's structure and ground state.", "A U works against bonds between atoms of Mo or W, and favours moments in their place: in our tests with r²SCAN, it removed the pairs of MoO₂'s measured structure, and took the real La₂Mo₂O₇ from 9 to 67 meV per atom above the hull. Here such atoms have moments and lie near enough to bond, so those moments, the structure and any gap may be false, and the crystal may seem more stable than it is."]}, "run_times": {"this_calculation": ["HSE06 single point, with its SCF unconverged, 2 runs (6 atoms, 128 k-points, spin-polarised): 8 to 14 s each on 16 vCPUs (AMD EPYC)."]}}